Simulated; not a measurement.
{"formula": "Li4FeN2", "space_group": "P-1", "property": "Bader charges", "method": {"name": "r²SCAN, with Bader's analysis of the density", "program": "our DFT code", "known_error": "In our tests on over 100 crystals, our DFT code's and VASP's mean charges of an element differed by 0.01 e in the median, and by about 0.3 e at most, in perchlorates, where our DFT code's match a calculation with all the electrons."}, "notes": ["A Bader charge is not an oxidation state: in a salt it's usually smaller, and in an alloy it also counts how the atoms share the space.", "Our own script averages the atoms' charges, and gives any maximum of the density on a bond between two like atoms of a non-metal or metalloid to those atoms.", "The remaining notes are on the crystal's structure and ground state.", "r²SCAN can choose the wrong magnetic order, or give one to a crystal that really has none.", "r²SCAN puts the magnetic metals Cr, Fe and Co too low in energy beside many of their compounds, so this crystal's energy above the hull may be too high."], "caution": "The crystal's structure or ground state is in some doubt; see the notes after the results.", "structure": {"cell": {"a": 5.173, "b": 5.768, "c": 6.706, "alpha": 89.96, "beta": 69.53, "gamma": 65.23}, "sites": [["Li", "2i", 0.0342, 0.3664, 0.3607], ["Li", "2i", 0.0845, 0.3395, 0.8597], ["Li", "2i", 0.1728, 0.9319, 0.0874], ["Li", "2i", 0.2212, 0.8885, 0.5591], ["Fe", "2i", 0.4843, 0.5044, 0.1783], ["N", "2i", 0.0961, 0.725, 0.3462], ["N", "2i", 0.14, 0.7069, 0.8381]], "relaxed_in": "r²SCAN", "starting_structure": "a calculated one from the Materials Project"}, "values": {"mean_charges_e": {"Li": 0.86, "Fe": 0.45, "N": -1.95}, "mean_basin_volumes_Å3": {"Li": 3.6, "Fe": 21.8, "N": 23.8}}, "ground_state": {"method": "r²SCAN", "program": "our DFT code", "energy_above_hull_meV_per_atom": 103, "magnetic_order": "antiferromagnetic"}, "notes_on_the_results": {"notes": ["The remaining notes are on the crystal's structure and ground state.", "The crystal's relaxation began in space group Immm with 7 atoms in the primitive cell, and didn't keep that symmetry.", "Against the structure on which the magnetic orders were first compared, the lowest one's relaxation strains the crystal by up to 9.1% and shifts atoms by up to 0.77 Å.", "Without a U, the gap in r²SCAN of a compound with moments on an open d shell can be several times too narrow."]}, "run_times": {"this_property": ["Our DFT code, r²SCAN single point with Bader charges (28 atoms, 120 k-points, spin-polarised): 39 s on 16 vCPUs (AMD EPYC)."]}}